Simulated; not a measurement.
{"material": "amorphous Ge₃₈As₂₈Se₃₄", "family": "infrared chalcogenide glasses", "design": {"base": "Se", "second": "As", "second_percent": 28, "third": "Ge", "third_percent": 38, "fourth": null, "fourth_percent": 0}, "nominal_atomic_percent": {"As": 28.0, "Ge": 38.0, "Se": 34.0}, "method": "One cell of this glass, which learned potentials quenched from the melt and DFT then relaxed. One cell's values scatter about the glass's. The melts were cooled under a load, which was chosen to bring six trial glasses near their measured densities. So fast a quench leaves more disorder than a real glass has, and the composition may really crystallise or unmix. VASP then calculated the cells in r²SCAN+rVV10 at one k-point, without spin. A learned potential proposes how the ions follow a strain or a field, and directions in which it slides are pinned. That can leave one cell's modulus a fifth too high. The moduli are Voigt's averages, an upper bound. Neighbours are counted within 0.4 Å of the sum of their covalent radii but not across four-membered rings, and their means are over the atoms. The mean bond length averages each kind of bond's median. The formation energy is from the elements' crystals and molecules, with no correction. The electrons' responses are plain r²SCAN's. The spectrum is of independent electrons on a finer mesh, with the empty bands raised by HSE06's shift. Tauc's line is fitted where α is 100,000 to 400,000 per cm. The index is at 1550 nm, from that spectrum alone. The index leaves out the defects' absorption, below the Tauc gap or under 0.25 eV in r²SCAN. A nearly gapless cell's index can be a fifth from the others'.", "check_against_measurements": {"summary": "Against measurements on chalcogenide films and glasses, this method's mean error, and its root-mean-square error in a change, were: density 3% low and 4% (32 cases, and 1 with no value); Young's modulus 14% low and 20% (32 cases); index 7% high and 11% (18 cases); dielectric constant κ 4% high and 24% (8 cases, and 2 with no value); Tauc gap 22% low and 29% (27 cases). Over amorphous materials of all sorts, they were 1% high and 2% for 50 bond lengths, and 1% high and 13% for 53 coordination numbers. Between like materials the Tauc gap did no better than predicting no change. There were too few cases to judge dielectric constant κ. No formation energy or thermal conductivity was compared.", "properties": {"density": {"bar": "met", "least_change_taken_as_resolved": "10%"}, "Young's modulus": {"bar": "missed, with an error in a change of 20%, against a bar of 13% and 44% for predicting no change", "least_change_taken_as_resolved": "22%"}, "refractive index": {"bar": "missed, with an error in a change of 11%, against a bar of 3.5% and 22% for predicting no change", "least_change_taken_as_resolved": "13%"}, "mean bond length": {"bar": "missed, with an error in a change of 2.7% among films, against a bar of 2% and 22% for predicting no change", "least_change_taken_as_resolved": "4%"}, "mean coordination number": {"bar": "missed, with an error in a change of 13% (15% among films), against a bar of 10% and 69% for predicting no change", "least_change_taken_as_resolved": "17%"}}, "failed": {"Tauc gap, between like materials": "an error in a change of 29%, against a bar of 9% and 24% for predicting no change"}}, "atoms_in_the_cell": {"As": 28, "Ge": 38, "Se": 34}, "density_g_per_cm3": 4.883, "youngs_modulus_gpa": 38.419, "mean_coordination": 3.04, "mean_bond_length_angstrom": 2.469, "formation_energy_ev_per_atom": -0.036, "bulk_modulus_gpa": 26.693, "shear_modulus_gpa": 15.244, "failures": [], "structure_from_the_learned_potential": {"cubic_cell_side_angstrom": 13.698, "positions_angstrom": {"As": [[1.924, 10.088, 8.22], [2.173, 12.609, 7.885], [11.198, 10.171, 13.542], [12.665, 9.013, 7.863], [5.326, 9.921, 10.785], [0.309, 13.415, 11.879], [3.741, 11.207, 0.62], [9.859, 1.441, 12.456], [9.625, 11.445, 8.105], [8.854, 10.112, 10.054], [0.256, 4.876, 7.378], [11.408, 13.325, 12.64], [13.651, 4.996, 9.835], [5.432, 5.877, 10.361], [8.368, 13.562, 5.087], [9.399, 1.788, 8.936], [0.367, 8.049, 11.581], [11.695, 2.161, 4.338], [11.302, 4.3, 9.834], [13.12, 2.28, 1.762], [11.472, 3.286, 12.063], [12.092, 7.762, 10.012], [11.603, 2.48, 8.205], [3.767, 13.617, 13.635], [3.147, 13.259, 11.277], [0.262, 2.07, 5.529], [8.217, 7.2, 1.94], [3.283, 6.739, 9.592]], "Ge": [[6.959, 8.509, 0.235], [6.756, 6.627, 8.247], [8.15, 4.134, 8.84], [1.963, 6.016, 11.726], [6.169, 10.754, 0.81], [7.969, 8.054, 4.291], [10.305, 9.298, 7.136], [4.064, 9.061, 8.88], [1.201, 1.541, 3.289], [7.574, 5.834, 5.76], [10.885, 13.555, 4.759], [6.117, 0.305, 13.035], [0.661, 13.318, 5.934], [4.255, 12.502, 6.606], [4.463, 5.71, 1.261], [12.421, 0.001, 1.085], [8.381, 1.613, 6.767], [7.706, 11.635, 6.536], [6.209, 4.021, 0.228], [8.59, 0.06, 10.646], [0.426, 3.866, 13.65], [12.999, 8.501, 0.178], [9.389, 8.51, 0.174], [4.14, 12.864, 3.366], [13.525, 6.915, 2.889], [9.646, 3.262, 5.475], [1.317, 10.111, 10.64], [13.499, 7.136, 6.481], [5.544, 7.769, 11.99], [2.803, 3.855, 0.971], [9.392, 1.69, 1.325], [11.165, 9.839, 11.048], [0.973, 2.763, 9.966], [3.364, 10.942, 11.866], [9.723, 4.695, 12.969], [2.958, 6.334, 4.561], [6.65, 10.22, 4.7], [2.664, 4.972, 7.874]], "Se": [[3.391, 2.373, 2.812], [4.186, 10.718, 4.914], [0.629, 12.375, 0.349], [7.617, 4.269, 11.999], [7.939, 4.132, 4.029], [13.288, 1.015, 9.111], [12.969, 11.379, 10.352], [11.27, 12.345, 2.71], [12.235, 12.33, 6.366], [12.001, 6.716, 4.674], [12.247, 6.381, 0.984], [8.99, 7.935, 8.807], [6.504, 2.863, 7.458], [6.397, 1.13, 10.847], [7.552, 12.094, 13.074], [6.861, 1.8, 1.204], [9.771, 5.216, 6.898], [5.459, 8.393, 7.124], [1.469, 12.801, 3.638], [9.778, 4.119, 1.532], [4.666, 0.671, 5.271], [1.811, 8.139, 5.588], [3.101, 2.866, 8.922], [3.538, 7.414, 13.351], [6.019, 12.254, 8.143], [10.107, 6.917, 12.221], [9.853, 9.522, 4.788], [0.701, 8.991, 2.083], [7.121, 11.687, 2.821], [1.325, 5.114, 3.333], [4.273, 3.245, 12.776], [1.365, 2.055, 12.223], [4.075, 4.822, 5.996], [4.697, 7.185, 3.18]]}}, "structure_relaxed_by_dft": {"cubic_cell_side_angstrom": 13.689, "positions_angstrom": {"As": [[1.918, 10.161, 8.201], [2.184, 12.648, 7.829], [11.336, 10.421, 13.525], [12.413, 8.883, 7.901], [5.461, 9.861, 10.695], [0.1, 13.526, 11.758], [3.705, 11.162, 0.548], [10.022, 1.985, 12.296], [9.707, 11.388, 7.917], [8.871, 10.879, 10.16], [0.183, 4.79, 7.255], [11.405, 13.682, 12.566], [13.551, 5.07, 9.669], [5.418, 5.874, 10.326], [8.404, 13.515, 5.01], [9.261, 1.453, 9.241], [0.376, 8.248, 11.478], [11.899, 2.04, 4.425], [11.231, 4.389, 9.823], [13.236, 2.41, 1.764], [11.6, 3.853, 12.171], [11.882, 7.946, 10.212], [11.38, 2.383, 8.395], [3.927, 13.636, 0.11], [3.812, 13.492, 11.327], [0.421, 1.946, 5.583], [8.445, 7.477, 1.927], [3.248, 6.747, 9.536]], "Ge": [[6.311, 7.75, 0.748], [6.707, 6.512, 8.156], [8.217, 3.992, 8.886], [1.845, 6.146, 11.664], [5.991, 10.256, 0.984], [7.762, 7.83, 4.365], [9.995, 9.04, 7.257], [4.063, 9.055, 8.795], [1.362, 1.642, 3.272], [7.357, 5.03, 5.717], [10.943, 13.442, 4.687], [6.47, 13.47, 13.6], [0.741, 13.18, 5.761], [4.28, 12.48, 6.57], [4.476, 6.108, 1.305], [12.481, 0.125, 1.066], [8.526, 1.401, 6.878], [7.722, 11.587, 6.458], [6.46, 4.028, 0.354], [8.716, 13.268, 11.158], [0.652, 4.029, 0.023], [13.063, 8.709, 0.094], [9.343, 8.998, 0.208], [4.301, 12.709, 3.269], [13.373, 7.034, 2.811], [9.981, 2.986, 5.712], [1.419, 10.353, 10.63], [13.285, 7.049, 6.497], [5.476, 7.73, 12.005], [3.07, 3.923, 0.903], [9.677, 2.068, 1.22], [11.124, 10.187, 11.052], [0.938, 2.88, 10.003], [3.624, 11.073, 11.776], [9.618, 5.123, 12.862], [2.719, 6.348, 4.57], [6.611, 10.103, 4.735], [2.585, 4.995, 7.817]], "Se": [[3.557, 2.526, 2.845], [4.117, 10.685, 4.925], [0.607, 12.423, 0.193], [7.676, 4.134, 11.885], [8.397, 3.477, 3.998], [13.299, 1.117, 9.048], [12.974, 11.536, 10.177], [11.05, 12.49, 2.484], [12.379, 12.056, 6.077], [11.854, 6.697, 4.596], [12.126, 6.629, 0.829], [8.844, 7.638, 8.839], [6.622, 2.834, 7.294], [6.331, 0.405, 11.15], [7.794, 10.701, 13.123], [7.136, 1.764, 1.246], [9.726, 5.066, 6.866], [5.395, 8.28, 7.016], [1.514, 12.867, 3.441], [9.585, 4.556, 1.457], [4.728, 0.599, 5.156], [1.61, 8.097, 5.708], [3.064, 2.935, 8.934], [3.287, 7.585, 13.223], [6.044, 12.232, 8.098], [9.254, 7.355, 12.1], [9.672, 9.34, 4.874], [0.679, 9.094, 2.09], [6.996, 11.552, 2.792], [1.199, 5.194, 3.159], [4.497, 3.272, 12.804], [1.364, 2.163, 12.228], [3.869, 4.717, 5.865], [4.307, 7.487, 3.284]]}}, "run_times": ["melt and quench on a learned NEP in LAMMPS, and an anneal on PET-MAD-S 1.6, 6 runs (100 atoms): 758 to 913 s each on 4 vCPUs (Intel Xeon).", "r²SCAN+rVV10 relaxation in VASP, 6 runs (100 atoms): 451 to 1,382 s each on 16 vCPUs (AMD EPYC, Intel Xeon).", "r²SCAN response to a field in VASP, 3 runs (100 atoms): 1,201 to 4,491 s each on 16 vCPUs (AMD EPYC, Intel Xeon).", "r²SCAN+rVV10 elastic constants in VASP, 6 runs (100 atoms): 593 to 1,053 s each on 16 vCPUs (AMD EPYC, Intel Xeon).", "HSE06 levels in VASP, 4 runs (100 atoms): 106 to 168 s each on 16 vCPUs (Intel Xeon).", "r²SCAN optical spectrum in VASP, 4 runs (100 atoms): 316 to 831 s each on 16 vCPUs (Intel Xeon).", "r²SCAN+rVV10 force constants in VASP, 2 runs (100 atoms): 390 to 430 s each on 16 vCPUs (Intel Xeon).", "r²SCAN response to a field in VASP, with no result: 100 s on 16 vCPUs (AMD EPYC)."]}